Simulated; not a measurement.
{"series": "Core levels of the products of the adsorption of SiH2(NMe2)2 on the close-packed faces of bare metals", "what_changes": "the metal", "about": "These values are gathered from the members' own records, and the series may have further members that aren't given here. A pair of members is compared in the methods that have both. The methods disagree on it if two put it in opposite orders, each by more than any stated margin, and it's otherwise too close to tell if one is within that margin. Signs are counted likewise. A percentage is null where the mean size is within the margin. Agreement between methods doesn't show that they're right.", "quantities": [{"quantity": "Si 2p3/2 binding energy from the Fermi level, in eV", "methods_and_checks": ["Plane-wave PAW DFT in VASP 6.6.1, as the difference of total energies with and without a core hole, corrected on a surface for the hole's periodic images. Each functional takes the same structure, which r²SCAN+rVV10 in our DFT code relaxed, mostly from a learned potential's proposal. Each element's binding energies are tied to one measured line, so the functionals' agreement on their size shows little, and it's their changes between members that test them. The runs have a frozen core, and on our test molecules r²SCAN's 2p shifts of Al, Si, P and S were on average 6 to 7% larger than all-electron PySCF's, by up to 0.6 eV, and some metals' were off by as large a share or more. A small shift whose initial- and final-state parts nearly cancel can be off by a larger one. A member with unlike atoms of an element gives the sort that its note names. Unless the quantity names an element, that atom can be of another element from one member to the next, as the one that binds comes first. Outside metals each face has its own zero, its vacuum level, so a change of binding energy between faces includes that of their potentials, and spectra wouldn't show it as it stands. Members can differ in their site and coverage, and their own records have the known errors."], "members": [{"member": "bare Ru(0001)", "note": "2p3/2 of Si in C4H13N2Si, bonded to 2 N and H, and to 2 Ru of the surface; its sort is unchecked against measurements", "r²SCAN": 100.09, "RPBE": 100.11, "PBEsol": 100.11}, {"member": "bare Rh(111)", "note": "2p3/2 of Si in C4H12N2Si, bonded to 2 N, and to 3 Rh of the surface; its sort is unchecked against measurements", "r²SCAN": 99.96, "RPBE": 99.98, "PBEsol": 100.01}, {"member": "bare Ir(111)", "note": "2p3/2 of Si in C4H12N2Si, bonded to 2 N, and to 2 Ir of the surface; its sort is unchecked against measurements", "r²SCAN": 99.94, "RPBE": 99.97, "PBEsol": 100.0}], "agreement": {"margin": 0.1, "all methods": {"on_each_member's_sign": {"agree": 3, "disagree": 0}, "on_each_pair's_order": {"agree": 1, "disagree": 0, "too_close_to_tell": 2}}, "RPBE against r²SCAN": {"on_each_member's_sign": {"agree": 3, "disagree": 0}, "on_each_pair's_order": {"agree": 2, "disagree": 0, "too_close_to_tell": 1}, "mean_difference": 0.0233, "mean_absolute_difference_as_percent_of_the_mean_size": 0.0, "mean_absolute_difference_in_changes_between_members_as_percent_of_their_mean_size": 6.7}, "PBEsol against r²SCAN": {"on_each_member's_sign": {"agree": 3, "disagree": 0}, "on_each_pair's_order": {"agree": 1, "disagree": 0, "too_close_to_tell": 2}, "mean_difference": 0.0433, "mean_absolute_difference_as_percent_of_the_mean_size": 0.0, "mean_absolute_difference_in_changes_between_members_as_percent_of_their_mean_size": 26.7}}}, {"quantity": "shift from free SiH2(NMe2)2's Si bonded to 2 H and 2 N, in eV", "methods_and_checks": ["Plane-wave PAW DFT in VASP 6.6.1, as the difference of total energies with and without a core hole, corrected on a surface for the hole's periodic images. Each functional takes the same structure, which r²SCAN+rVV10 in our DFT code relaxed, mostly from a learned potential's proposal. Each element's binding energies are tied to one measured line, so the functionals' agreement on their size shows little, and it's their changes between members that test them. The runs have a frozen core, and on our test molecules r²SCAN's 2p shifts of Al, Si, P and S were on average 6 to 7% larger than all-electron PySCF's, by up to 0.6 eV, and some metals' were off by as large a share or more. A small shift whose initial- and final-state parts nearly cancel can be off by a larger one. A member with unlike atoms of an element gives the sort that its note names. Unless the quantity names an element, that atom can be of another element from one member to the next, as the one that binds comes first. Outside metals each face has its own zero, its vacuum level, so a change of binding energy between faces includes that of their potentials, and spectra wouldn't show it as it stands. Members can differ in their site and coverage, and their own records have the known errors."], "members": [{"member": "bare Ru(0001)", "note": "2p3/2 of Si in C4H13N2Si, bonded to 2 N and H, and to 2 Ru of the surface; counted from free SiH2(NMe2)2's Si bonded to 2 H and 2 N; its sort is unchecked against measurements", "r²SCAN": -1.21, "RPBE": -1.29, "PBEsol": -1.0}, {"member": "bare Rh(111)", "note": "2p3/2 of Si in C4H12N2Si, bonded to 2 N, and to 3 Rh of the surface; counted from free SiH2(NMe2)2's Si bonded to 2 H and 2 N; its sort is unchecked against measurements", "r²SCAN": -1.25, "RPBE": -1.31, "PBEsol": -0.98}, {"member": "bare Ir(111)", "note": "2p3/2 of Si in C4H12N2Si, bonded to 2 N, and to 2 Ir of the surface; counted from free SiH2(NMe2)2's Si bonded to 2 H and 2 N; its sort is unchecked against measurements", "r²SCAN": -0.84, "RPBE": -0.93, "PBEsol": -0.63}], "agreement": {"margin": 0.1, "all methods": {"on_each_member's_sign": {"agree": 3, "disagree": 0}, "on_each_pair's_order": {"agree": 2, "disagree": 0, "too_close_to_tell": 1}}, "RPBE against r²SCAN": {"on_each_member's_sign": {"agree": 3, "disagree": 0}, "on_each_pair's_order": {"agree": 2, "disagree": 0, "too_close_to_tell": 1}, "mean_difference": -0.0767, "mean_absolute_difference_as_percent_of_the_mean_size": 7.0, "mean_absolute_difference_in_changes_between_members_as_percent_of_their_mean_size": 7.3}, "PBEsol against r²SCAN": {"on_each_member's_sign": {"agree": 3, "disagree": 0}, "on_each_pair's_order": {"agree": 2, "disagree": 0, "too_close_to_tell": 1}, "mean_difference": 0.23, "mean_absolute_difference_as_percent_of_the_mean_size": 20.9, "mean_absolute_difference_in_changes_between_members_as_percent_of_their_mean_size": 14.6}}}, {"quantity": "N 1s binding energy from the Fermi level, in eV", "methods_and_checks": ["Plane-wave PAW DFT in VASP 6.6.1, as the difference of total energies with and without a core hole, corrected on a surface for the hole's periodic images. Each functional takes the same structure, which r²SCAN+rVV10 in our DFT code relaxed, mostly from a learned potential's proposal. Each element's binding energies are tied to one measured line, so the functionals' agreement on their size shows little, and it's their changes between members that test them. The runs have a frozen core, and on our test molecules r²SCAN's 2p shifts of Al, Si, P and S were on average 6 to 7% larger than all-electron PySCF's, by up to 0.6 eV, and some metals' were off by as large a share or more. A small shift whose initial- and final-state parts nearly cancel can be off by a larger one. A member with unlike atoms of an element gives the sort that its note names. Unless the quantity names an element, that atom can be of another element from one member to the next, as the one that binds comes first. Outside metals each face has its own zero, its vacuum level, so a change of binding energy between faces includes that of their potentials, and spectra wouldn't show it as it stands. Members can differ in their site and coverage, and their own records have the known errors."], "members": [{"member": "bare Ru(0001)", "note": "1s of N in C4H13N2Si, bonded to 2 C and Si, and to Ru of the surface; its sort is unchecked against measurements", "r²SCAN": 398.87, "RPBE": 398.91, "PBEsol": 399.02}, {"member": "bare Rh(111)", "note": "1s of N in C4H12N2Si, bonded to 2 C and Si, and to Rh of the surface; its sort is unchecked against measurements", "r²SCAN": 398.88, "RPBE": 398.91, "PBEsol": 399.03}, {"member": "bare Ir(111)", "note": "1s of N in C4H12N2Si, bonded to 2 C and Si, and to Ir of the surface; its sort is unchecked against measurements", "r²SCAN": 398.89, "RPBE": 398.95, "PBEsol": 399.08}], "agreement": {"margin": 0.1, "all methods": {"on_each_member's_sign": {"agree": 3, "disagree": 0}, "on_each_pair's_order": {"agree": 0, "disagree": 0, "too_close_to_tell": 3}}, "RPBE against r²SCAN": {"on_each_member's_sign": {"agree": 3, "disagree": 0}, "on_each_pair's_order": {"agree": 0, "disagree": 0, "too_close_to_tell": 3}, "mean_difference": 0.0433, "mean_absolute_difference_as_percent_of_the_mean_size": 0.0, "mean_absolute_difference_in_changes_between_members_as_percent_of_their_mean_size": null}, "PBEsol against r²SCAN": {"on_each_member's_sign": {"agree": 3, "disagree": 0}, "on_each_pair's_order": {"agree": 0, "disagree": 0, "too_close_to_tell": 3}, "mean_difference": 0.163, "mean_absolute_difference_as_percent_of_the_mean_size": 0.0, "mean_absolute_difference_in_changes_between_members_as_percent_of_their_mean_size": null}}}, {"quantity": "shift from free SiH2(NMe2)2's N bonded to 2 C and Si, in eV", "methods_and_checks": ["Plane-wave PAW DFT in VASP 6.6.1, as the difference of total energies with and without a core hole, corrected on a surface for the hole's periodic images. Each functional takes the same structure, which r²SCAN+rVV10 in our DFT code relaxed, mostly from a learned potential's proposal. Each element's binding energies are tied to one measured line, so the functionals' agreement on their size shows little, and it's their changes between members that test them. The runs have a frozen core, and on our test molecules r²SCAN's 2p shifts of Al, Si, P and S were on average 6 to 7% larger than all-electron PySCF's, by up to 0.6 eV, and some metals' were off by as large a share or more. A small shift whose initial- and final-state parts nearly cancel can be off by a larger one. A member with unlike atoms of an element gives the sort that its note names. Unless the quantity names an element, that atom can be of another element from one member to the next, as the one that binds comes first. Outside metals each face has its own zero, its vacuum level, so a change of binding energy between faces includes that of their potentials, and spectra wouldn't show it as it stands. Members can differ in their site and coverage, and their own records have the known errors."], "members": [{"member": "bare Ru(0001)", "note": "1s of N in C4H13N2Si, bonded to 2 C and Si, and to Ru of the surface; counted from free SiH2(NMe2)2's N bonded to 2 C and Si; its sort is unchecked against measurements", "r²SCAN": -0.08, "RPBE": -0.17, "PBEsol": 0.04}, {"member": "bare Rh(111)", "note": "1s of N in C4H12N2Si, bonded to 2 C and Si, and to Rh of the surface; counted from free SiH2(NMe2)2's N bonded to 2 C and Si; its sort is unchecked against measurements", "r²SCAN": 0.03, "RPBE": -0.06, "PBEsol": 0.16}, {"member": "bare Ir(111)", "note": "1s of N in C4H12N2Si, bonded to 2 C and Si, and to Ir of the surface; counted from free SiH2(NMe2)2's N bonded to 2 C and Si; its sort is unchecked against measurements", "r²SCAN": 0.46, "RPBE": 0.36, "PBEsol": 0.57}], "agreement": {"margin": 0.1, "all methods": {"on_each_member's_sign": {"agree": 1, "disagree": 0, "too_close_to_tell": 2}, "on_each_pair's_order": {"agree": 3, "disagree": 0}}, "RPBE against r²SCAN": {"on_each_member's_sign": {"agree": 1, "disagree": 0, "too_close_to_tell": 2}, "on_each_pair's_order": {"agree": 3, "disagree": 0}, "mean_difference": -0.0933, "mean_absolute_difference_as_percent_of_the_mean_size": 49.1, "mean_absolute_difference_in_changes_between_members_as_percent_of_their_mean_size": 1.9}, "PBEsol against r²SCAN": {"on_each_member's_sign": {"agree": 1, "disagree": 0, "too_close_to_tell": 2}, "on_each_pair's_order": {"agree": 3, "disagree": 0}, "mean_difference": 0.12, "mean_absolute_difference_as_percent_of_the_mean_size": 63.2, "mean_absolute_difference_in_changes_between_members_as_percent_of_their_mean_size": 3.7}}}, {"quantity": "C 1s binding energy from the Fermi level, in eV", "methods_and_checks": ["Plane-wave PAW DFT in VASP 6.6.1, as the difference of total energies with and without a core hole, corrected on a surface for the hole's periodic images. Each functional takes the same structure, which r²SCAN+rVV10 in our DFT code relaxed, mostly from a learned potential's proposal. Each element's binding energies are tied to one measured line, so the functionals' agreement on their size shows little, and it's their changes between members that test them. The runs have a frozen core, and on our test molecules r²SCAN's 2p shifts of Al, Si, P and S were on average 6 to 7% larger than all-electron PySCF's, by up to 0.6 eV, and some metals' were off by as large a share or more. A small shift whose initial- and final-state parts nearly cancel can be off by a larger one. A member with unlike atoms of an element gives the sort that its note names. Unless the quantity names an element, that atom can be of another element from one member to the next, as the one that binds comes first. Outside metals each face has its own zero, its vacuum level, so a change of binding energy between faces includes that of their potentials, and spectra wouldn't show it as it stands. Members can differ in their site and coverage, and their own records have the known errors."], "members": [{"member": "bare Ru(0001)", "note": "1s of C in C4H13N2Si, bonded to 3 H and N; its own record has a doubt; its sort is unchecked against measurements. With a hole in every cell the work function is under 2 eV, so the species probably draws too many electrons.", "r²SCAN": 285.71, "RPBE": 285.72, "PBEsol": 285.62}, {"member": "bare Rh(111)", "note": "1s of C in C4H12N2Si, bonded to 3 H and N; its own record has a doubt; its sort is unchecked against measurements. With a hole in every cell the work function is under 2 eV, so the species probably draws too many electrons.", "r²SCAN": 286.15, "RPBE": 286.15, "PBEsol": 286.06}, {"member": "bare Ir(111)", "note": "1s of C in C4H12N2Si, bonded to 3 H and N; its own record has a doubt; its sort is unchecked against measurements. With a hole in every cell the work function is under 2 eV, so the species probably draws too many electrons.", "r²SCAN": 285.7, "RPBE": 285.73, "PBEsol": 285.64}], "agreement": {"margin": 0.1, "all methods": {"on_each_member's_sign": {"agree": 3, "disagree": 0}, "on_each_pair's_order": {"agree": 2, "disagree": 0, "too_close_to_tell": 1}}, "RPBE against r²SCAN": {"on_each_member's_sign": {"agree": 3, "disagree": 0}, "on_each_pair's_order": {"agree": 2, "disagree": 0, "too_close_to_tell": 1}, "mean_difference": 0.0133, "mean_absolute_difference_as_percent_of_the_mean_size": 0.0, "mean_absolute_difference_in_changes_between_members_as_percent_of_their_mean_size": 6.7}, "PBEsol against r²SCAN": {"on_each_member's_sign": {"agree": 3, "disagree": 0}, "on_each_pair's_order": {"agree": 2, "disagree": 0, "too_close_to_tell": 1}, "mean_difference": -0.08, "mean_absolute_difference_as_percent_of_the_mean_size": 0.0, "mean_absolute_difference_in_changes_between_members_as_percent_of_their_mean_size": 6.7}}}, {"quantity": "shift from free SiH2(NMe2)2's C bonded to 3 H and N, in eV", "methods_and_checks": ["Plane-wave PAW DFT in VASP 6.6.1, as the difference of total energies with and without a core hole, corrected on a surface for the hole's periodic images. Each functional takes the same structure, which r²SCAN+rVV10 in our DFT code relaxed, mostly from a learned potential's proposal. Each element's binding energies are tied to one measured line, so the functionals' agreement on their size shows little, and it's their changes between members that test them. The runs have a frozen core, and on our test molecules r²SCAN's 2p shifts of Al, Si, P and S were on average 6 to 7% larger than all-electron PySCF's, by up to 0.6 eV, and some metals' were off by as large a share or more. A small shift whose initial- and final-state parts nearly cancel can be off by a larger one. A member with unlike atoms of an element gives the sort that its note names. Unless the quantity names an element, that atom can be of another element from one member to the next, as the one that binds comes first. Outside metals each face has its own zero, its vacuum level, so a change of binding energy between faces includes that of their potentials, and spectra wouldn't show it as it stands. Members can differ in their site and coverage, and their own records have the known errors."], "members": [{"member": "bare Ru(0001)", "note": "1s of C in C4H13N2Si, bonded to 3 H and N; counted from free SiH2(NMe2)2's C bonded to 3 H and N; its own record has a doubt; its sort is unchecked against measurements. With a hole in every cell the work function is under 2 eV, so the species probably draws too many electrons.", "r²SCAN": -0.5, "RPBE": -0.6, "PBEsol": -0.44}, {"member": "bare Rh(111)", "note": "1s of C in C4H12N2Si, bonded to 3 H and N; counted from free SiH2(NMe2)2's C bonded to 3 H and N; its own record has a doubt; its sort is unchecked against measurements. With a hole in every cell the work function is under 2 eV, so the species probably draws too many electrons.", "r²SCAN": 0.03, "RPBE": -0.06, "PBEsol": 0.11}, {"member": "bare Ir(111)", "note": "1s of C in C4H12N2Si, bonded to 3 H and N; counted from free SiH2(NMe2)2's C bonded to 3 H and N; its own record has a doubt; its sort is unchecked against measurements. With a hole in every cell the work function is under 2 eV, so the species probably draws too many electrons.", "r²SCAN": 0.01, "RPBE": -0.09, "PBEsol": 0.05}], "agreement": {"margin": 0.1, "all methods": {"on_each_member's_sign": {"agree": 1, "disagree": 0, "too_close_to_tell": 2}, "on_each_pair's_order": {"agree": 2, "disagree": 0, "too_close_to_tell": 1}}, "RPBE against r²SCAN": {"on_each_member's_sign": {"agree": 1, "disagree": 0, "too_close_to_tell": 2}, "on_each_pair's_order": {"agree": 2, "disagree": 0, "too_close_to_tell": 1}, "mean_difference": -0.0967, "mean_absolute_difference_as_percent_of_the_mean_size": 53.7, "mean_absolute_difference_in_changes_between_members_as_percent_of_their_mean_size": 1.9}, "PBEsol against r²SCAN": {"on_each_member's_sign": {"agree": 1, "disagree": 0, "too_close_to_tell": 2}, "on_each_pair's_order": {"agree": 2, "disagree": 0, "too_close_to_tell": 1}, "mean_difference": 0.06, "mean_absolute_difference_as_percent_of_the_mean_size": 33.3, "mean_absolute_difference_in_changes_between_members_as_percent_of_their_mean_size": 7.5}}}, {"quantity": "shift from the substrate's own line, of a surface atom that the species has changed, in eV", "methods_and_checks": ["Plane-wave PAW DFT in VASP 6.6.1, as the difference of total energies with and without a core hole, corrected on a surface for the hole's periodic images. Each functional takes the same structure, which r²SCAN+rVV10 in our DFT code relaxed, mostly from a learned potential's proposal. Each element's binding energies are tied to one measured line, so the functionals' agreement on their size shows little, and it's their changes between members that test them. The runs have a frozen core, and on our test molecules r²SCAN's 2p shifts of Al, Si, P and S were on average 6 to 7% larger than all-electron PySCF's, by up to 0.6 eV, and some metals' were off by as large a share or more. A small shift whose initial- and final-state parts nearly cancel can be off by a larger one. A member with unlike atoms of an element gives the sort that its note names. Unless the quantity names an element, that atom can be of another element from one member to the next, as the one that binds comes first. Outside metals each face has its own zero, its vacuum level, so a change of binding energy between faces includes that of their potentials, and spectra wouldn't show it as it stands. Members can differ in their site and coverage, and their own records have the known errors."], "members": [{"member": "bare Ru(0001)", "note": "3d5/2 of surface Ru bonded to 9 Ru, and to N of the species; its sort is unchecked against measurements", "r²SCAN": -0.15, "RPBE": -0.15, "PBEsol": -0.12}, {"member": "bare Rh(111)", "note": "3d5/2 of surface Rh bonded to 9 Rh, and to N and Si of the species; its sort is unchecked against measurements", "r²SCAN": -0.01, "RPBE": -0.05, "PBEsol": -0.05}, {"member": "bare Ir(111)", "note": "4f7/2 of surface Ir bonded to 9 Ir, and to N of the species; its sort is unchecked against measurements", "r²SCAN": -0.12, "RPBE": -0.13, "PBEsol": -0.12}], "agreement": {"margin": 0.1, "all methods": {"on_each_member's_sign": {"agree": 2, "disagree": 0, "too_close_to_tell": 1}, "on_each_pair's_order": {"agree": 0, "disagree": 0, "too_close_to_tell": 3}}, "RPBE against r²SCAN": {"on_each_member's_sign": {"agree": 2, "disagree": 0, "too_close_to_tell": 1}, "on_each_pair's_order": {"agree": 0, "disagree": 0, "too_close_to_tell": 3}, "mean_difference": -0.0167, "mean_absolute_difference_as_percent_of_the_mean_size": null, "mean_absolute_difference_in_changes_between_members_as_percent_of_their_mean_size": null}, "PBEsol against r²SCAN": {"on_each_member's_sign": {"agree": 2, "disagree": 0, "too_close_to_tell": 1}, "on_each_pair's_order": {"agree": 0, "disagree": 0, "too_close_to_tell": 3}, "mean_difference": -0.00333, "mean_absolute_difference_as_percent_of_the_mean_size": null, "mean_absolute_difference_in_changes_between_members_as_percent_of_their_mean_size": null}}}]}